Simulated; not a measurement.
{"material": "amorphous Ge₄₃Ag₁₉Te₃₈", "nominal_atomic_percent": {"Ag": 19.0, "Ge": 43.0, "Te": 38.0}, "how_its_cells_were_made": "The learned potential PET-MAD-S 1.6 cooled 6 melts of about 100 atoms (starting temperature 900 to 1100 K) at 7.3 to 8.6 K/ps, under 1 GPa and with its pressure corrected to DFT's, to 45% of their starting temperature, and then to 300 K in a few ps. VASP, in r²SCAN+rVV10 without spin, then relaxed each glass's atoms and volume at 0 K. The melts were cooled under a load, which was chosen to bring six trial glasses near their measured densities. So fast a quench leaves more disorder than a real glass has, and the composition may really crystallise or unmix.", "cell": "Number 6 of 6. One cell's values scatter about the glass's.", "atoms_in_the_cell": {"Ag": 20, "Ge": 44, "Te": 39}, "structure": {"method": "A learned potential's quench, last relaxed in r²SCAN+rVV10 by our DFT code.", "cubic_cell_side_angstrom": 14.079, "positions_angstrom": {"Ag": [[3.07, 3.87, 2.84], [13.72, 5.91, 10.69], [7.53, 9.52, 5.05], [12.22, 3.91, 6.3], [6.82, 5.46, 7.17], [10.05, 2.74, 9.18], [0.81, 10.91, 13.01], [6.97, 5.72, 1.4], [4.07, 8.3, 8.86], [13.79, 12.32, 6.3], [11.3, 8.97, 3.12], [7.76, 3.52, 13.75], [9.75, 12.89, 4.5], [11.96, 5.73, 12.95], [1.83, 1.92, 10.86], [0.65, 1.99, 8.18], [3.65, 8.31, 11.66], [8.0, 7.3, 8.85], [11.14, 14.07, 2.38], [9.8, 2.01, 12.28]], "Ge": [[12.44, 3.43, 3.44], [1.2, 10.89, 3.22], [3.55, 0.28, 9.9], [10.44, 9.04, 11.07], [2.16, 12.32, 6.88], [7.13, 0.58, 1.69], [0.63, 6.81, 8.32], [6.23, 13.24, 12.6], [1.56, 1.94, 4.4], [4.85, 8.55, 1.83], [12.25, 1.55, 11.41], [1.08, 3.67, 6.21], [13.89, 9.5, 9.91], [7.19, 4.46, 10.16], [2.88, 0.46, 2.81], [8.7, 4.54, 5.35], [8.06, 10.36, 0.52], [4.83, 6.25, 5.07], [3.33, 7.14, 3.28], [5.79, 0.82, 10.86], [12.33, 10.69, 0.16], [3.45, 4.63, 6.41], [4.37, 12.3, 0.05], [11.38, 11.28, 6.04], [4.63, 10.61, 9.87], [8.78, 2.08, 5.48], [9.16, 3.33, 1.84], [5.74, 2.68, 1.28], [8.96, 1.19, 3.21], [13.87, 4.2, 13.62], [4.64, 13.27, 4.12], [12.09, 7.79, 9.55], [13.49, 11.83, 10.69], [0.75, 7.39, 3.09], [11.18, 9.1, 7.4], [0.89, 13.17, 2.44], [5.75, 13.38, 6.42], [0.22, 1.83, 12.96], [6.68, 5.08, 3.89], [7.87, 6.41, 13.16], [6.94, 1.39, 7.0], [13.78, 0.22, 9.93], [9.22, 8.52, 13.21], [4.22, 12.55, 8.26]], "Te": [[2.72, 0.89, 6.54], [1.84, 4.48, 11.99], [3.01, 5.66, 8.78], [8.57, 13.96, 13.62], [10.32, 5.26, 3.31], [8.04, 0.77, 9.38], [5.79, 8.06, 6.7], [9.96, 8.09, 5.34], [13.49, 9.77, 4.75], [13.95, 13.33, 0.05], [11.5, 8.0, 0.39], [4.1, 5.95, 0.96], [6.27, 6.93, 11.06], [5.31, 3.29, 7.91], [5.35, 2.75, 4.02], [6.34, 12.22, 2.36], [10.99, 1.51, 6.65], [6.95, 11.17, 11.13], [9.09, 9.78, 8.91], [9.62, 4.8, 11.83], [3.48, 1.44, 0.47], [7.89, 11.94, 6.26], [11.1, 11.51, 11.91], [11.54, 2.38, 1.02], [5.34, 9.68, 13.52], [12.8, 3.46, 9.64], [10.43, 11.41, 2.0], [3.01, 12.11, 11.43], [12.04, 12.67, 8.43], [0.89, 8.23, 11.98], [13.43, 0.21, 4.23], [9.66, 5.24, 7.75], [13.9, 6.06, 5.84], [1.65, 9.37, 1.22], [7.46, 8.47, 2.47], [0.5, 4.71, 2.11], [1.5, 9.32, 7.93], [5.56, 3.17, 11.98], [3.4, 11.0, 4.79]]}}, "density": {"method": "The volume that VASP's r²SCAN+rVV10 gave after the learned potential's quench.", "known_error": "It was about 4% under the measured density in 32 chalcogenide glasses and films.", "g_per_cm3": 6.15}, "thermal_conductivity": {"method": "Calculated by the harmonic theory of Allen and Feldman, in r²SCAN+rVV10 without spin, by our plane-wave PAW DFT code. That relaxed the cell's atoms again at its volume, to 0.003 eV/Å, and found its force constants by perturbation theory, at 420 eV and Γ. They were interpolated to 4×4×4 wavevectors. The long-ranged forces of the Born charges are left out in this cell, where the filled and empty levels at that k-point, which may be a defect's, lie within 0.5 eV, and the levels there are smeared by 0.05 eV. A mode's diffusivity sums its couplings to the others by the heat flux, and we gave that sum's delta function a Gaussian's standard deviation of 0.32 meV, which is four spacings of the lower half of the modes. The modes have Bose–Einstein statistics, and the structure is frozen at every temperature. Anharmonicity, the long free paths of sound waves, any electrons' heat and a film's interfaces are left out.", "known_error": "It usually reads low, and it failed its check on changes. For about 35 chalcogenide glasses and films at room temperature, it gave a median of about 0.75 of the measured value, and 0.6 to 1.15 for eight in ten. Most bulk selenides read about 0.7, as did Ge₂Sb₂Te₅, the best-measured film, while one laboratory's films and two Te-rich glasses mostly read high. It followed the changes among bulk Ge–Ga–Se glasses, but among like tellurides it did worse than assuming none. Other temperatures are unchecked, and many such glasses soften or crystallise below 600 K.", "at_300_k_w_per_m_k": 0.188, "along_x_y_and_z_at_300_k_w_per_m_k": [0.17, 0.194, 0.2], "by_temperature_w_per_m_k": {"100 K": 0.173, "150 K": 0.182, "200 K": 0.185, "250 K": 0.187, "300 K": 0.188, "400 K": 0.189, "500 K": 0.19, "600 K": 0.19}}, "run_times": ["r²SCAN+rVV10 relaxation, perturbation theory and Allen–Feldman sums in our DFT code (103 atoms): 3,596 s on 16 vCPUs (AMD EPYC)."]}